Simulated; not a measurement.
{"formula": "Zn3TeS2", "space_group": "Cc", "property": "point defect", "of": {"defect": "S on Te's site"}, "method": {"name": "r²SCAN supercell at one k-point, searched from several starting structures in PBEsol, corrected for its size, and set against HSE06's band edges", "program": "VASP 6.6.1, with our DFT code for the band edges and the permittivity, and pydefect 0.10.1 for the correction"}, "notes": ["Charges from +2 to −2 were calculated, in a supercell of 48 atoms whose images lie 10.5 Å apart. There, at one mean-value k-point, away from Γ, VASP relaxed 17 defect structures with PBEsol, and then, with r²SCAN, the best at each charge that the defect held. A relaxation stops, often at its first step in the second functional, once it is predicted to gain under 4 meV more in the first or 8 meV in the second, and that gain is counted. One that runs out of steps may have up to 50 meV left. The size correction (after Kumagai and Oba) uses a static permittivity of 9.6 to 9.7 by axis.", "An electron that might trap itself beside it wasn't sought. Only the nearest neighbours are listed, so longer bonds may be left out. HSE06 often makes so wide a gap too narrow, by a few tenths of an eV or, in the widest, by over 2 eV, so levels may lie further from one edge or both than is given, and one just inside the true gap may be missed. The edges' error also passes into the formation energies of charged states, and of those with a shallow or localised carrier.", "The remaining notes are on the crystal's structure and ground state.", "The gap in r²SCAN is typically 20 to 30% too narrow, by our tests."], "caution": "Some of these results are doubtful; see the notes after them.", "structure": {"cell": {"a": 6.892, "b": 11.947, "c": 6.883, "beta": 109.35}, "sites": [["Zn", "4a", 0, 0.0813, 0], ["Zn", "4a", 0.0364, 0.2355, 0.5024], ["Zn", "4a", 0.0448, 0.3992, 0.0326], ["Te", "4a", 0.4021, 0.0859, 0.1348], ["S", "4a", 0.4005, 0.2568, 0.6369], ["S", "4a", 0.4021, 0.4171, 0.1359]], "relaxed_in": "r²SCAN", "starting_structure": "a calculated one from the Alexandria database"}, "values": {"host_band_gap_eV": 2.58, "stable_charges": [0], "transition_levels": [], "formation_energy_with_fermi_level_at_valence_band_top_eV": {"0": 0.09}, "formation_energy_with_fermi_level_in_mid_gap_eV": 0.09, "growth_for_these_energies": {"favours_the_defect": "most", "chemical_potentials_from_elements_at_0_K_eV": {"S": -1.96, "Te": -1.14}, "in_equilibrium_with": ["the phases into which the crystal would decompose, in its place", "solid ZnS from the Materials Project", "solid ZnTe from the Materials Project"]}}, "ground_state": {"method": "r²SCAN", "program": "our DFT code", "energy_above_hull_meV_per_atom": 42, "magnetic_order": "none"}, "notes_on_the_results": {"notes": ["Aligned by the mean electrostatic potential, HSE06's valence-band top lies 0.33 eV below r²SCAN's, and its conduction-band bottom 0.20 eV above r²SCAN's, whose gap is 2.05 eV with the supercell's settings. These values leave out spin–orbit coupling, which narrows the ground state's gap by 0.10 eV. Unless it is said below, a deep level stays put while those edges move, so its depth changes by that edge's shift.", "The defect is neutral at every Fermi level, with no level in the gap.", "At a charge of 0, it has 4 Zn at 2.36 to 2.41 Å, where Te had 4 Zn at 2.59 to 2.63 Å.", "These energies put the crystal 42 meV per atom above its competing phases of other formulas, so it is taken as level with them, which narrows the chemical potentials' range or fixes them.", "With the Fermi level at the valence-band top, the formation energy is 2.41 eV at a charge of +2. By these runs that charge is never stable, and in a larger cell the defect may not keep it."], "on_the_method": {"known_error": "This sort of defect wasn't checked systematically, but donors' levels deeper than 0.1 eV were 0.4 eV from measured ones on average, and anion vacancies' 0.6 eV; formation energies were 0.5 eV off for Schottky and Frenkel pairs, nearly all in halides, and a like calculation of neutral oxygen vacancies was 0.8 eV off."}}, "run_times": {"this_property": ["Our DFT code, r²SCAN single point (12 atoms, 36 k-points): 11 s on 4 vCPUs (Intel Xeon 6975P-C).", "Our DFT code, HSE06 single point (12 atoms, 36 k-points): 83 s on 16 vCPUs (Intel Xeon).", "Our DFT code, r²SCAN single point with band energies (12 atoms, 80 k-points, bands at 4 k-points): 13 s on 4 vCPUs (Intel Xeon 6975P-C).", "Our DFT code, r²SCAN DFPT Γ-point phonons, permittivity and Born charges with their ground state (12 atoms, 4×4×4 k-mesh, further k-points of its own for the field's response): 1.8 min on 16 vCPUs (AMD EPYC).", "pydefect, finite-size charge corrections, 14 runs: 2 to 3 s each on 4 vCPUs (AMD EPYC), summing to 31 s.", "Its runs, timed or not, include those on the perfect crystal, and any on an element, but not those behind its hull of competing phases."]}}